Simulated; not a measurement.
{"formula": "HfZrCo2", "space_group": "P4/mmm", "property": "magnetic ground state among collinear orders", "method": {"name": "r²SCAN", "program": "dft", "known_error": "On metals of V to Ni other than oxides and halides in our tests, it told rightly whether a magnet has a net moment or is an antiferromagnet in 82 of 96, made strong magnets' net moments 14% too large on average, and gave moments to 13 of 22 that have no magnetic order. Its competing phases and elements may have used any of our builds. Put on one zero, their energies agreed within 0.13 meV per atom in nine of ten, but about one magnetic run in fifty ended in another state."}, "notes": ["The moments are spins alone, and a site's is that within a sphere whose radius is about 0.4 of its atom's shortest bond.", "The values with spin–orbit coupling rest on a further run, with no atom moved and the spins started along c. All the others leave it out.", "The polarisation is averaged over about 0.1 eV.", "Moments that are too large can reverse the polarisation's sign, as they do in iron.", "r²SCAN puts the magnetic metals Cr, Fe and Co too low in energy beside many of their compounds, so one that has been made can seem unstable, most of all where that element is among its competing phases.", "In our tests r²SCAN made most magnetic metals' net moments too large, a few by over half. A weak moment can be several times too large, and even a large one may not be real."], "caution": "Some of these results are doubtful; see the notes after them.", "values": {"magnetic_order": "ferromagnetic", "kind_of_order_is_decided_in_this_method": true, "net_moment_μB_per_formula_unit": 1.95, "magnetisation_T": 0.35, "site_moments_μB": {"Hf": -0.2, "Zr": -0.2, "Co": 1.46}, "spin_polarisation_at_fermi_level_percent": 56, "with_spin_orbit": {"sizes_of_spin_moments_μB": {"Hf": 0.19, "Zr": 0.2, "Co": 1.46}, "net_spin_moment_μB_per_formula_unit": 1.96}, "without_it_on_the_same_k_points": {"sizes_of_spin_moments_μB": {"Hf": 0.2, "Zr": 0.2, "Co": 1.46}, "net_spin_moment_μB_per_formula_unit": 1.95}, "list_of_orders": [{"order": "parallel spins", "energy_meV_per_magnetic_atom": 0}, {"order": "spins opposed in none of the Co–Co pairs at 3.13 Å, none at 3.19 Å and all at 3.25 Å", "energy_meV_per_magnetic_atom": 31}, {"order": "spins opposed in all of the Co–Co pairs at 3.13 Å, none at 3.19 Å and none at 3.25 Å", "energy_meV_per_magnetic_atom": 33}, {"order": "spins opposed in none of the Co–Co pairs at 3.13 Å, half at 3.19 Å and none at 3.25 Å", "energy_meV_per_magnetic_atom": 89}]}, "structure": {"cell": {"a": 3.187, "c": 6.386}, "sites": [["Hf", "1a", 0, 0, 0], ["Zr", "1b", 0, 0, 0.5], ["Co", "2h", 0.5, 0.5, 0.2452]], "relaxed_in": "r²SCAN", "starting_structure": "a calculated one from the Alexandria database"}, "ground_state": {"method": "r²SCAN", "program": "dft", "energy_above_hull_meV_per_atom": 2}, "notes_on_the_results": {"notes": ["By their coarse meshes of k-points, the list's energies can be several meV off.", "This is the lowest state found from 13 collinear starts. The list's distances and energies, per Co, are from rougher runs with fewer k-points, on the structure relaxed from parallel spins. With the two compared states relaxed and with the full k-points, the best other state lies 24 meV per Co higher. The best other state turns over less often than the simplest orders do, as with two layers up and two down, or unevenly, as with one spin in four. Against parallel spins, the lowest of the simplest lies at +89 meV per Co with the full k-points. The list leaves out further states, from +91 up."]}}